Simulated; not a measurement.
{"material": "amorphous Ga₀.₈Mg₀.₂O₁.₄ on Si", "family": "amorphous insulators on silicon, germanium and other cubic channels", "design": {"channel": "Si", "host": "Ga", "guest": "Mg", "share": 0.2, "nitrogen": 0}, "what": "one cell of amorphous Ga₀.₈Mg₀.₂O₁.₄", "formula": "Ga40Mg10O70", "method": "Quenched from the melt with the learned potential PET-MAD, which also gave the vibrations, and relaxed with its cell in r²SCAN (our DFT code). The gap with vibrations is from one snapshot, so its difference from the gap at rest is noisy. A gap is at Γ. It passes over one filled level for every 20 anions, and up to as many empty ones that are spread over fewer than ten atoms. The optical permittivity is from r²SCAN in VASP.", "check_against_measurements": {"summary": "This method failed its check, against internal photoemission from one group on 12 channels and photoemission from seven groups on silicon. Between channels, a change in the insulator's conduction edge over the channel's valence edge was 0.68 eV off (root mean square), where 0.5 was allowed and predicting no change gives 0.70. A change of insulator was 0.69 eV off for electrons, against 0.64, and 0.87 for holes, against 0.92. Without silica, both were about twice as far off as predicting no change. Against internal photoemission, the conduction edges of insulators other than silica lay 0.5 eV too low on silicon, on average, and 0.5 eV too high on germanium. Barriers for holes were 0.7 eV too high on average, and Al₂O₃'s and HfO₂'s on silicon 0.9 to 2.3 eV too high. Nine of the alloy channels weren't compared, SiGe among them. The channel's gap, which the barrier for electrons subtracts, is unchecked, as are the density, the permittivity and the bonds.", "properties": {}}, "caveats": ["By our own rule, a cell is partly crystallised if its cations' strongest Bragg peak is over half a perfect crystal's. Glassy ones have 0.15 to 0.4 of it, and some lie between.", "The hybrid's gaps of these glasses can miss those of real films by about 2 eV either way. Silica's is 9.9 eV against a measured 8.9 (Afanas'ev and Stesmans, 2000)."], "quench_ps": 14.7, "partly_crystallised": false, "density_g_cm3": 4.814, "optical_permittivity_zz": 3.365, "gap_ev": {"r2scan": 2.836, "hse06": 3.96, "dielectric_dependent_pbe0": 5.168, "dielectric_dependent_pbe0_with_vibrations": 4.915}, "cations": {"Ga": {"anions_around": 4.5, "median_bond_angstrom": 1.884}, "Mg": {"anions_around": 4.8, "median_bond_angstrom": 2.067}}, "largest_force_left_ev_angstrom": 0.038, "structure_from_learned_potential": {"lattice_angstrom": [[11.248, 0.0, 0.0], [0.0, 11.248, 0.0], [0.0, 0.0, 11.248]], "sites_fractional": [["O", 0.3021, 0.562, 0.3838], ["Ga", 0.4127, 0.6049, 0.2606], ["O", 0.3113, 0.0611, 0.9774], ["O", 0.004, 0.5287, 0.7848], ["Ga", 0.4434, 0.7823, 0.8113], ["O", 0.8769, 0.4381, 0.0107], ["Ga", 0.3767, 0.2086, 0.9554], ["Mg", 0.7176, 0.0048, 0.3176], ["O", 0.8293, 0.0101, 0.4726], ["Ga", 0.6276, 0.2522, 0.3596], ["O", 0.1956, 0.8093, 0.2765], ["O", 0.4398, 0.1998, 0.6245], ["O", 0.8149, 0.8913, 0.6915], ["Mg", 0.4103, 0.1287, 0.4489], ["O", 0.6311, 0.0502, 0.1096], ["O", 0.0234, 0.9927, 0.9398], ["O", 0.1994, 0.1495, 0.5798], ["O", 0.0079, 0.1939, 0.2986], ["Ga", 0.1855, 0.992, 0.5374], ["Ga", 0.7581, 0.9623, 0.0557], ["O", 0.9161, 0.1313, 0.749], ["O", 0.605, 0.8371, 0.512], ["O", 0.3246, 0.0858, 0.2983], ["O", 0.3873, 0.6276, 0.8423], ["O", 0.1186, 0.5569, 0.1881], ["Ga", 0.1703, 0.789, 0.6847], ["Ga", 0.9498, 0.1399, 0.9146], ["Mg", 0.0006, 0.3759, 0.3842], ["Ga", 0.8149, 0.748, 0.2391], ["Ga", 0.1743, 0.9892, 0.0127], ["O", 0.7803, 0.6432, 0.3755], ["Ga", 0.3943, 0.5428, 0.9789], ["O", 0.4252, 0.9177, 0.1823], ["Ga", 0.171, 0.3438, 0.9315], ["Ga", 0.7142, 0.4903, 0.0124], ["O", 0.9025, 0.1812, 0.0659], ["O", 0.6811, 0.8366, 0.2699], ["Ga", 0.0967, 0.6165, 0.8936], ["O", 0.9785, 0.7514, 0.2483], ["Ga", 0.3251, 0.9085, 0.3153], ["O", 0.3517, 0.9629, 0.4893], ["O", 0.3797, 0.4388, 0.2188], ["O", 0.9899, 0.5118, 0.5068], ["Ga", 0.7802, 0.2713, 0.62], ["O", 0.7723, 0.6099, 0.1438], ["Ga", 0.3258, 0.4005, 0.4058], ["O", 0.187, 0.7999, 0.5089], ["Ga", 0.4752, 0.0739, 0.199], ["O", 0.5576, 0.5309, 0.0544], ["Ga", 0.7815, 0.0381, 0.7545], ["Ga", 0.3794, 0.8162, 0.0647], ["O", 0.1861, 0.3455, 0.3358], ["O", 0.204, 0.5051, 0.9432], ["O", 0.0142, 0.6813, 0.0229], ["O", 0.0249, 0.2885, 0.8721], ["Ga", 0.6918, 0.5305, 0.7269], ["Ga", 0.2763, 0.2742, 0.6628], ["O", 0.5322, 0.949, 0.7053], ["O", 0.1233, 0.0391, 0.159], ["O", 0.0772, 0.9398, 0.6557], ["O", 0.4695, 0.2089, 0.1079], ["O", 0.4288, 0.6968, 0.5841], ["Ga", 0.6896, 0.7896, 0.6451], ["Mg", 0.3898, 0.556, 0.6846], ["O", 0.5673, 0.5958, 0.3195], ["O", 0.4044, 0.3784, 0.9842], ["O", 0.7922, 0.8275, 0.9786], ["Mg", 0.8136, 0.2975, 0.164], ["Mg", 0.042, 0.2047, 0.653], ["O", 0.5191, 0.1685, 0.874], ["Ga", 0.6329, 0.1681, 0.991], ["Ga", 0.2145, 0.4286, 0.1844], ["Ga", 0.512, 0.3747, 0.1205], ["O", 0.6754, 0.3194, 0.0328], ["O", 0.6667, 0.3208, 0.5095], ["O", 0.8537, 0.9681, 0.1921], ["O", 0.7726, 0.1839, 0.308], ["Mg", 0.9607, 0.8252, 0.9229], ["O", 0.5596, 0.0952, 0.3478], ["O", 0.1285, 0.3528, 0.6521], ["Ga", 0.2985, 0.6829, 0.4883], ["Ga", 0.4461, 0.8651, 0.589], ["O", 0.4137, 0.764, 0.3553], ["Ga", 0.9706, 0.0809, 0.1748], ["Ga", 0.0876, 0.506, 0.6398], ["O", 0.7658, 0.6393, 0.624], ["O", 0.7306, 0.5773, 0.8767], ["O", 0.2164, 0.827, 0.0339], ["Mg", 0.9462, 0.5445, 0.1365], ["O", 0.9195, 0.2533, 0.5291], ["O", 0.7581, 0.0691, 0.9162], ["O", 0.184, 0.2972, 0.091], ["O", 0.7971, 0.3897, 0.7338], ["O", 0.3212, 0.8526, 0.7227], ["O", 0.3479, 0.4081, 0.5802], ["O", 0.5495, 0.467, 0.6824], ["O", 0.8754, 0.4319, 0.2677], ["Ga", 0.9118, 0.412, 0.8535], ["Ga", 0.5131, 0.3492, 0.5736], ["Ga", 0.878, 0.6284, 0.5038], ["Ga", 0.5845, 0.7506, 0.3737], ["O", 0.4582, 0.3012, 0.4135], ["O", 0.6861, 0.1453, 0.6774], ["O", 0.273, 0.2617, 0.8287], ["O", 0.6344, 0.3753, 0.2475], ["O", 0.5976, 0.7322, 0.7636], ["O", 0.9502, 0.7745, 0.4972], ["O", 0.0615, 0.983, 0.4245], ["Ga", 0.9349, 0.9223, 0.5671], ["Ga", 0.5291, 0.1072, 0.725], ["O", 0.2098, 0.6155, 0.6412], ["O", 0.0805, 0.7559, 0.8132], ["Ga", 0.9013, 0.1402, 0.4092], ["Ga", 0.1272, 0.7226, 0.1461], ["Ga", 0.0637, 0.8218, 0.3782], ["Ga", 0.7201, 0.5174, 0.2815], ["Mg", 0.6575, 0.7299, 0.9315], ["Mg", 0.1845, 0.18, 0.2432], ["O", 0.3594, 0.6543, 0.1107], ["O", 0.501, 0.8184, 0.9599]]}, "structure_after_r2scan": {"lattice_angstrom": [[11.133, 0.027, -0.012], [0.027, 11.278, -0.1], [-0.012, -0.1, 11.407]], "sites_fractional": [["O", 0.3109, 0.5625, 0.3782], ["Ga", 0.4184, 0.5968, 0.2502], ["O", 0.3105, 0.0589, 0.9743], ["O", 0.9981, 0.5315, 0.7886], ["Ga", 0.4398, 0.7751, 0.8131], ["O", 0.8716, 0.4412, 0.0077], ["Ga", 0.3751, 0.2049, 0.9529], ["Mg", 0.7213, 0.0044, 0.3204], ["O", 0.8302, 0.0113, 0.4732], ["Ga", 0.6273, 0.253, 0.3593], ["O", 0.1969, 0.8098, 0.2771], ["O", 0.4398, 0.2042, 0.6241], ["O", 0.8153, 0.8939, 0.6892], ["Mg", 0.412, 0.1271, 0.4489], ["O", 0.6314, 0.0499, 0.1045], ["O", 0.0222, 0.9937, 0.9455], ["O", 0.1968, 0.1502, 0.5824], ["O", 0.0109, 0.1933, 0.3035], ["Ga", 0.1859, 0.9924, 0.541], ["Ga", 0.7641, 0.9652, 0.0554], ["O", 0.9227, 0.1273, 0.7533], ["O", 0.6054, 0.8351, 0.5123], ["O", 0.3251, 0.0853, 0.3011], ["O", 0.3917, 0.6202, 0.8405], ["O", 0.1188, 0.5577, 0.1875], ["Ga", 0.1711, 0.7817, 0.683], ["Ga", 0.9496, 0.1409, 0.9185], ["Mg", 0.0015, 0.3771, 0.3817], ["Ga", 0.8155, 0.7435, 0.2442], ["Ga", 0.1748, 0.989, 0.0152], ["O", 0.7813, 0.6394, 0.3772], ["Ga", 0.3913, 0.538, 0.9759], ["O", 0.4253, 0.9186, 0.1801], ["Ga", 0.1715, 0.3441, 0.9318], ["Ga", 0.7096, 0.4922, 0.0123], ["O", 0.9027, 0.182, 0.0702], ["O", 0.6839, 0.8363, 0.2749], ["Ga", 0.098, 0.6187, 0.8916], ["O", 0.9794, 0.7516, 0.2503], ["Ga", 0.3237, 0.9137, 0.311], ["O", 0.3502, 0.9622, 0.492], ["O", 0.3805, 0.434, 0.2142], ["O", 0.9881, 0.509, 0.5102], ["Ga", 0.7786, 0.2747, 0.6192], ["O", 0.7721, 0.6094, 0.1467], ["Ga", 0.3248, 0.4025, 0.4056], ["O", 0.1861, 0.788, 0.5073], ["Ga", 0.4782, 0.0731, 0.1965], ["O", 0.5532, 0.5262, 0.0605], ["Ga", 0.7844, 0.0403, 0.7545], ["Ga", 0.3796, 0.8135, 0.0657], ["O", 0.1855, 0.3489, 0.3331], ["O", 0.2045, 0.5054, 0.9428], ["O", 0.0152, 0.6809, 0.023], ["O", 0.0216, 0.2901, 0.8781], ["Ga", 0.6882, 0.5341, 0.7264], ["Ga", 0.2746, 0.2756, 0.6639], ["O", 0.5367, 0.9563, 0.6996], ["O", 0.1269, 0.0414, 0.1605], ["O", 0.0802, 0.9331, 0.6541], ["O", 0.4642, 0.2058, 0.1075], ["O", 0.4274, 0.698, 0.5802], ["Ga", 0.6896, 0.7923, 0.6443], ["Mg", 0.3806, 0.5596, 0.6775], ["O", 0.5689, 0.5964, 0.3168], ["O", 0.4037, 0.3739, 0.9811], ["O", 0.7941, 0.8303, 0.976], ["Mg", 0.809, 0.2956, 0.1671], ["Mg", 0.0408, 0.2061, 0.657], ["O", 0.5194, 0.1668, 0.8729], ["Ga", 0.6342, 0.1656, 0.9882], ["Ga", 0.2138, 0.4282, 0.1834], ["Ga", 0.5118, 0.3688, 0.1166], ["O", 0.6723, 0.3174, 0.0338], ["O", 0.6653, 0.3202, 0.5094], ["O", 0.8551, 0.9708, 0.1925], ["O", 0.7749, 0.184, 0.3116], ["Mg", 0.9644, 0.8263, 0.9255], ["O", 0.5609, 0.0952, 0.3447], ["O", 0.1253, 0.354, 0.6615], ["Ga", 0.3138, 0.696, 0.4661], ["Ga", 0.4457, 0.8671, 0.5941], ["O", 0.4165, 0.7696, 0.3503], ["Ga", 0.9724, 0.0833, 0.1773], ["Ga", 0.0828, 0.5061, 0.6452], ["O", 0.7663, 0.6406, 0.6266], ["O", 0.7169, 0.5773, 0.8782], ["O", 0.2151, 0.8275, 0.0381], ["Mg", 0.9464, 0.5438, 0.1327], ["O", 0.9194, 0.252, 0.5336], ["O", 0.7628, 0.0709, 0.9157], ["O", 0.1816, 0.2982, 0.0895], ["O", 0.7942, 0.3923, 0.7339], ["O", 0.3232, 0.8492, 0.7236], ["O", 0.3419, 0.4084, 0.5766], ["O", 0.546, 0.4722, 0.6762], ["O", 0.8776, 0.4307, 0.2645], ["Ga", 0.9095, 0.4131, 0.8536], ["Ga", 0.5101, 0.3518, 0.5714], ["Ga", 0.8773, 0.628, 0.5062], ["Ga", 0.5867, 0.7504, 0.3745], ["O", 0.457, 0.3006, 0.4129], ["O", 0.6899, 0.1504, 0.6811], ["O", 0.2707, 0.2581, 0.8276], ["O", 0.6353, 0.3725, 0.2477], ["O", 0.5966, 0.7376, 0.7611], ["O", 0.9464, 0.7745, 0.4951], ["O", 0.0634, 0.9798, 0.4278], ["Ga", 0.935, 0.9221, 0.5667], ["Ga", 0.5311, 0.1129, 0.7224], ["O", 0.2041, 0.613, 0.6576], ["O", 0.0843, 0.759, 0.8166], ["Ga", 0.9041, 0.1401, 0.4123], ["Ga", 0.1268, 0.7224, 0.1469], ["Ga", 0.0657, 0.8182, 0.3814], ["Ga", 0.7219, 0.5152, 0.2802], ["Mg", 0.6588, 0.7369, 0.9252], ["Mg", 0.187, 0.1824, 0.244], ["O", 0.3582, 0.6527, 0.1087], ["O", 0.4986, 0.8153, 0.9591]]}, "run_times": ["r²SCAN and HSE06 on the channel's crystal in our DFT code (8 atoms): 26 s on 16 vCPUs (Intel Xeon).", "melt, quench and vibrations of the glass with PET-MAD, 6 runs (120 atoms): 1,311 to 3,586 s each on 4 vCPUs (AMD EPYC, Intel Xeon).", "r²SCAN relaxation of the glass in our DFT code, 6 runs (120 atoms): 123 to 498 s each on 16 vCPUs (AMD EPYC, Intel Xeon).", "levels of the glass in our DFT code, once with HSE06 and twice with dielectric-dependent PBE0, 6 runs (120 atoms): 364 to 600 s each on 16 vCPUs (AMD EPYC).", "melt and quench of the insulator on the channel with PET-MAD, 10 runs (236 atoms): 533 to 1,902 s each on 16 vCPUs (AMD EPYC, Intel Xeon).", "r²SCAN relaxation of the stack in our DFT code, 10 runs (236 atoms): 126 to 363 s each on 16 vCPUs (AMD EPYC, Intel Xeon)."]}